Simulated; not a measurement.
{"defect": "interstitial O", "place": "0.6 Å into the 4H-SiC from interface 2, the C face, (000-1), of 4H-SiC under nitrided SiO₂", "stack": "nitrided SiO₂ on the polar faces of 4H-SiC", "series": ["interstitial O in a stack of nitrided SiO₂ on the polar faces of 4H-SiC, by its depth at interface 2, the C face, (000-1), of 4H-SiC under nitrided SiO₂"], "model": "The clean cell has 283 atoms and is 11.1 × 11.1 Å in the plane. It repeats 15 Å of 4H-SiC and 12 Å of amorphous SiO₂, with no vacuum. In the plane the 4H-SiC has r²SCAN's lattice constant (a = 3.078 Å). The film is one small, fully bonded network of about 2.3 g/cm³, which stands in for the glass. It has five N atoms near interface 1, but its band edges and permittivity are taken as the pure oxide's. Interface 1 has six Si–O and five Si–N bonds to the film, with one C adatom on three Si. Interface 2 has three C–Si and three C–O bonds to the film, with eight threefold N atoms in place of C. The cell is one of 48 networks that were annealed by switching bonds under a model of springs, with three H atoms on chosen sorts of site. The learned potential PET-MAD relaxed the lowest, and r²SCAN chose among eight for a low energy, a clean gap, a small field in the channel and a usual density. The cell was aged until 47 anneals and pushes with PET-MAD proposed nothing that r²SCAN put 0.01 eV lower. r²SCAN then relaxed its atoms and its period. A real interface has many local structures, and this is only one.", "method": "Plane-wave PAW DFT in our DFT code, with waves that fade out about a cutoff of 510 eV and end at 561, the one k-point (¼, ¼, ¼) and 0.01 eV of Gaussian smearing. The meta-GGA r²SCAN and the screened hybrid HSE06 each relaxed all the atoms, at a fixed lattice. The learned potential PET-MAD, which knows no charge, relaxed 72 starts near this site and proposed 31 forms. Rough neutral single points, and then the relaxed states' orbitals, suggested which charges could be stable with the Fermi level between about -0.2 and 3.4 eV on HSE06's scale below. No charge past ±4 was tried, nor past ±2 in a cell that differs from the clean one only by an O atom or an added H. r²SCAN relaxed the likeliest forms, and some that were built by rule, with the charge +2, +1, 0, −1 or −2. In each charge that it held, it also relaxed any new form among the lowest two that another learned potential found from those forms and 32 or more distortions. That search had two rounds, whose starts and forms are counted together, repeats included. The second had more and other distortions, and handed up to twice as many forms to r²SCAN. HSE06 relaxed the lowest of them and further starts, with the charge +2, +1, 0, −1 or −2. Each charge's lowest state was then solved again, in every functional, with a free spin and a search for lower electronic states. A charge counts only if it stays at the defect. Its periodic images are removed by this study's own solution of Komsa and Pasquarello's model, with a Gaussian charge and a fitted dipole between layers of calculated permittivity, lined up at the far atoms. As a check, HSE06 relaxed each state again in a cell of twice the area, without that search. A layer's band edges are calculated apart, in the same functional on a k-mesh, and lined up by the potential at its inner atoms. They are the bulk material's, and lack a thin layer's confinement, though a monolayer's are those of the lone sheet. A crystal's have r²SCAN's shift from spin–orbit coupling, which nothing else has, and a glass's lie in the tails of its bands. No energy has vibrations or temperature.", "known_errors": "Against 10 measured levels of dangling bonds at Si and SiC under SiO₂, HSE06 was 0.58 eV off on average (28% of the gap). That failed our check, as it did no better between like cases than predicting no change. On Si its +1/0 levels were on average 0.31 eV too low (28%), and its 0/−1 levels 0.13 eV too high (12%). On SiC those of a C adatom over a second-layer C, which may not be the measured centre, were 2.01 eV too high (62%). On the hollow site, which was tried afterwards, its +1/0 level was 0.43 eV too low (13%), and its 0/−1 level 0.92 eV too high (28%). Against 46 measured levels of main-group defects in bulk crystals, placed in the middle of such stacks' channels, HSE06 gave a value for 43, and was 0.13 eV off on average (7% of the gap). That missed our marks, but beat predicting no change between like cases. Against 24 measured levels of transition metals placed likewise, HSE06 was 0.18 eV off on average (13% of the gap). That passed our check. Against 9 measured levels in insulators, which are less surely assigned, HSE06 gave a value for 7, and was 0.54 eV off on average (8% of the insulator's calculated gap), mostly too low. That missed our marks, but beat predicting no change between like cases. Against 36 measured valence offsets at insulators, HSE06 was 0.73 eV off on average (36% of their size), mostly too low. That missed our marks, but beat predicting no change between like cases. HSE06's isotropic hyperfine couplings were a median of 22% from 9 measured ones. That missed our marks, but beat predicting no change between like cases. A 4×4 k-mesh moved r²SCAN's formation energies of seven defects by up to 0.03 eV (about 1%) in a stack on Si that is 12 Å wide, and a Si vacancy's by 0.18 eV (about 5%) in one of 11 Å. The search for forms had one round unless the method says two, and it can miss a lower one, above all in a glass. After one round, a harder search put some charge over 0.1 eV lower in r²SCAN in 18 of 70 random defects, by 0.55 eV on average (19% of those formation energies) and up to 1.3. After two, a third round did so in 8 of 50 others, by 0.47 eV on average (23% of those formation energies) and up to 1.0. A state with fewer than two unpaired electrons had our DFT code's light search for lower electronic states, and its standard one lowered none of 180 such states. In 139 defects, VASP's r²SCAN levels on the same structures differed by 0.02 eV on average (0.8% of the first layer's HSE06 gap).", "notes": ["In a cell of twice the area, charge −1 didn't stay at the defect or gave no result, so it may be bound only by the small cell.", "In charge −2 it lies 1.9 Å into the 4H-SiC from interface 2, the C face, (000-1), of 4H-SiC under nitrided SiO₂.", "At a level outside the gap of 4H-SiC, one of the two charges would in time give its carrier to those bands. It stays at the defect here, since this thin cell's gap is wider or its own atoms hold it."], "conventions": "Edges, levels and orbitals count from each functional's own valence edge of 4H-SiC, where that layer comes nearest to the defect. A formation energy has the Fermi level there, and exchanges atoms with O₂ molecules. Atoms keep their numbers in the clean stack. The near atoms' places count from the defect's centre, with z across the layers. Each is at its periodic image nearest that, so a bond may cross the cell's edge. An IAO charge is an atom's charge in our DFT code's intrinsic atomic orbitals. A distortion includes any shift of whole layers against each other, which so small a cell can exaggerate.", "band_edges_eV": {"HSE06": {"4H-SiC": {"valence": 0.0, "conduction": 3.13}, "amorphous SiO₂": {"valence": -2.27, "conduction": 5.2}}, "HISS": {"4H-SiC": {"valence": 0.0, "conduction": 3.67}, "amorphous SiO₂": {"valence": -2.62, "conduction": 5.92}}, "TASK": {"4H-SiC": {"valence": 0.0, "conduction": 2.96}, "amorphous SiO₂": {"valence": -2.1, "conduction": 6.4}}, "r²SCAN": {"4H-SiC": {"valence": 0.0, "conduction": 2.6}, "amorphous SiO₂": {"valence": -1.85, "conduction": 4.52}}, "G₀W₀ from HSE06, in the bulk crystal, on HSE06's scale, with no like correction to the defect's levels": {"known_error": "G₀W₀'s edges aren't shown to be better than the hybrids'. It has no vertex terms or vibrations, its gap of Si is 1.41 eV, or 26% over the 1.12 measured at room temperature, and a start from r²SCAN made seven crystals' gaps 6 to 15% narrower.", "4H-SiC": {"valence": -0.68, "conduction": 3.01}}}, "lowest held charges as the Fermi level rises through the gap of 4H-SiC": {"HSE06": ["+2", "+1", "0"], "HISS": ["+2", "+1", "0", "−2"], "TASK": ["+2", "+1", "0", "−2"], "r²SCAN": ["+1", "0"]}, "charge_transition_levels": [{"charges": "+2/+1", "eV": {"HSE06": 0.34, "HISS": 0.42, "TASK": 0.11, "r²SCAN": -0.09}, "against 4H-SiC": {"in the gap": ["HSE06", "HISS", "TASK"], "under the valence edge": ["r²SCAN"]}, "in_HSE06": {"both_charges_can_be_the_lowest": true, "mass_weighted_distortion_angstrom_root_u": 1.5, "from the edges of 4H-SiC, eV": {"over_valence": 0.34, "under_conduction": 2.79}, "from the edges of amorphous SiO₂, eV": {"over_valence": 2.62, "under_conduction": 4.85}, "at the fixed atoms of charge +2": {"vertical_level_eV": 1.37, "relaxation_energy_eV": 1.03}, "eV in a cell of twice the area": 0.31}}, {"charges": "+1/0", "eV": {"HSE06": 0.8, "HISS": 1.05, "TASK": 0.89, "r²SCAN": 0.54}, "against 4H-SiC": {"in the gap": ["HSE06", "HISS", "TASK", "r²SCAN"]}, "in_HSE06": {"both_charges_can_be_the_lowest": true, "mass_weighted_distortion_angstrom_root_u": 11.4, "note": "The two charges differ in their bonds, so the distortion and any relaxation energy include that rebonding, which may have a barrier.", "from the edges of 4H-SiC, eV": {"over_valence": 0.8, "under_conduction": 2.34}, "from the edges of amorphous SiO₂, eV": {"over_valence": 3.07, "under_conduction": 4.4}, "at the fixed atoms of charge +1": {"vertical_level_eV": 2.92, "relaxation_energy_eV": 2.12}, "eV in a cell of twice the area": 0.79}}, {"charges": "0/−1", "eV": {"HSE06": 3.57, "HISS": 4.07, "TASK": 3.37, "r²SCAN": 3.06}, "against 4H-SiC": {"over the conduction edge": ["HSE06", "HISS", "TASK", "r²SCAN"]}, "in_HSE06": {"both_charges_can_be_the_lowest": false, "from the edges of 4H-SiC, eV": {"over_valence": 3.57, "under_conduction": -0.43}, "from the edges of amorphous SiO₂, eV": {"over_valence": 5.84, "under_conduction": 1.63}, "at the fixed atoms of charge −1": {"vertical_level_eV": 3.03, "relaxation_energy_eV": 0.54}}}, {"charges": "0/−2", "eV": {"HSE06": 3.19, "HISS": 3.66, "TASK": 2.73, "r²SCAN": 2.66}, "against 4H-SiC": {"over the conduction edge": ["HSE06", "r²SCAN"], "in the gap": ["HISS", "TASK"]}, "in_HSE06": {"both_charges_can_be_the_lowest": true, "mass_weighted_distortion_angstrom_root_u": 14.6, "note": "The two charges differ in their bonds, so the distortion and any relaxation energy include that rebonding, which may have a barrier.", "from the edges of 4H-SiC, eV": {"over_valence": 3.19, "under_conduction": -0.06}, "from the edges of amorphous SiO₂, eV": {"over_valence": 5.47, "under_conduction": 2.01}, "eV in a cell of twice the area": 3.22}}, {"charges": "−1/−2", "eV": {"HSE06": 2.81, "HISS": 3.24, "TASK": 2.08, "r²SCAN": 2.26}, "against 4H-SiC": {"in the gap": ["HSE06", "HISS", "TASK", "r²SCAN"]}, "in_HSE06": {"both_charges_can_be_the_lowest": false, "note": "The two charges differ in their bonds, so the distortion and any relaxation energy include that rebonding, which may have a barrier.", "from the edges of 4H-SiC, eV": {"over_valence": 2.81, "under_conduction": 0.32}, "from the edges of amorphous SiO₂, eV": {"over_valence": 5.09, "under_conduction": 2.39}, "at the fixed atoms of charge −2": {"vertical_level_eV": 0.71, "relaxation_energy_eV": 2.1}}}], "U = E(q+1) + E(q−1) − 2E(q), in eV, by q": {"+1": {"HSE06": 0.45, "HISS": 0.63, "TASK": 0.78, "r²SCAN": 0.63}, "0": {"HSE06": 2.77, "HISS": 3.02, "TASK": 2.49, "r²SCAN": 2.52}, "−1": {"HSE06": -0.76, "HISS": -0.84, "TASK": -1.29, "r²SCAN": -0.8}}, "charge_states": [{"charge": "+2", "formation_energy_eV": {"HSE06": -2.12, "HISS": -2.76, "r²SCAN": -1.42}, "in_HSE06": {"net_spin_moment_mu_B": 0, "atoms": [{"atom": "O284", "bonds_angstrom": {"C8": 1.351, "Si26": 1.874, "Si21": 1.877}, "bond_angles_degrees": [110.4, 114.1, 127.2], "iao_charge": -0.53}, {"atom": "C8", "bonds_angstrom": {"O275": 1.233, "O284": 1.351, "Si20": 1.926}, "bond_angles_degrees": [116.0, 116.1, 127.3], "iao_charge": 0.34, "iao_charge_in_the_clean_stack": -0.54}, {"atom": "Si21", "bonds_angstrom": {"N11": 1.724, "C36": 1.84, "O284": 1.877, "C4": 1.992}, "bond_angles_degrees": [94.1, 104.8, 110.7, 110.8, 111.0, 122.9], "iao_charge": 1.25, "iao_charge_in_the_clean_stack": 1.11}, {"atom": "Si26", "bonds_angstrom": {"N12": 1.731, "C41": 1.831, "O284": 1.874, "C10": 1.929}, "bond_angles_degrees": [94.0, 106.0, 108.9, 110.9, 113.9, 121.2], "iao_charge": 1.24, "iao_charge_in_the_clean_stack": 1.07}], "new_bonds_angstrom": {"C8–O284": 1.35, "Si21–O284": 1.88, "Si26–O284": 1.87}, "broken_bonds_angstrom": {"C8–Si21": 2.67, "C8–Si26": 2.72}, "largest_move_of_a_host_atom_angstrom": {"within 5 Å": 0.79, "beyond": 0.19}, "localised_orbitals": [{"eV": 0.98, "spin": "both", "filling": 0.0, "share_on_the_near_atoms": 0.86, "largest_shares": {"C8": 0.48, "O275": 0.18}}], "included_correction_for_periodic_images_eV": 0.41, "near_atoms_angstrom": {"C8": [-0.45, 0.41, -0.42], "Si20": [-0.67, -1.06, 0.81], "O284": [-0.13, 1.6, 0.12], "O275": [-0.73, 0.42, -1.62], "N7": [0.64, -2.12, 0.37], "Si26": [1.61, 1.68, 0.82], "C10": [2.69, 0.23, 0.15], "C3": [-2.42, -1.3, 0.27], "C35": [-0.68, -0.73, 2.63], "H184": [-2.4, -1.34, -0.82], "Si23": [2.27, -1.55, 0.85], "Si21": [-1.66, 2.45, 0.8], "O283": [1.12, -1.3, -2.66], "O233": [2.96, 0.03, -1.22], "Si219": [-0.19, 1.56, -2.92], "C41": [1.43, 1.49, 2.64], "Si192": [2.18, -0.1, -2.63], "C4": [-3.31, 1.62, 0.06], "C36": [-1.57, 2.21, 2.62], "N12": [1.87, 3.31, 0.31], "N11": [-1.13, 4.03, 0.36]}}, "change of HSE06's formation energy in a cell of twice the area, eV": -0.05, "higher_forms_without_the_electronic_search": {"r²SCAN": [{"eV_higher": 0.59, "net_spin_moment_mu_B": 0, "new_bonds_angstrom": {"C8–Si219": 1.95, "Si21–O284": 1.76, "Si26–O284": 1.76}, "broken_bonds_angstrom": {"C8–Si20": 3.32, "C8–Si21": 3.32, "C8–Si26": 3.78, "Si219–O275": 2.9}}, {"eV_higher": 2.07, "net_spin_moment_mu_B": 0, "new_bonds_angstrom": {"Si26–O242": 1.85, "C41–O284": 1.3, "Si53–O284": 1.8}, "broken_bonds_angstrom": {"Si26–C41": 3.12, "C41–Si53": 2.48}}]}}, {"charge": "+1", "formation_energy_eV": {"HSE06": -1.77, "HISS": -2.34, "r²SCAN": -1.51}, "in_HSE06": {"net_spin_moment_mu_B": 1, "atoms": [{"atom": "O284", "bonds_angstrom": {"C8": 1.422, "Si21": 1.785, "Si26": 1.787}, "bond_angles_degrees": [107.6, 114.3, 132.2], "iao_charge": -0.57}, {"atom": "C8", "bonds_angstrom": {"O275": 1.315, "O284": 1.422, "Si20": 1.86}, "bond_angles_degrees": [111.7, 114.0, 125.5], "iao_charge": 0.02, "iao_charge_in_the_clean_stack": -0.54}, {"atom": "Si21", "bonds_angstrom": {"N11": 1.736, "O284": 1.785, "C36": 1.861, "C4": 2.007}, "bond_angles_degrees": [95.6, 104.5, 108.9, 109.0, 115.3, 121.7], "iao_charge": 1.27, "iao_charge_in_the_clean_stack": 1.11}, {"atom": "Si26", "bonds_angstrom": {"N12": 1.74, "O284": 1.787, "C41": 1.85, "C10": 1.942}, "bond_angles_degrees": [95.7, 105.5, 107.2, 112.4, 114.9, 120.0], "iao_charge": 1.27, "iao_charge_in_the_clean_stack": 1.07}], "new_bonds_angstrom": {"C8–O284": 1.42, "Si21–O284": 1.78, "Si26–O284": 1.79}, "broken_bonds_angstrom": {"C8–Si21": 2.7, "C8–Si26": 2.6}, "largest_move_of_a_host_atom_angstrom": {"within 5 Å": 0.81, "beyond": 0.18}, "hirshfeld_spins": {"C8": 0.53, "O275": 0.15}, "hyperfine_couplings_MHz": [{"atom": "C8", "isotope": "C-13", "isotropic": 148.8, "principal_values": [74.3, 75.7, 296.5]}, {"atom": "O275", "isotope": "O-17", "isotropic": -16.1, "principal_values": [-66.6, 7.9, 10.3]}, {"atom": "O284", "isotope": "O-17", "isotropic": -17.3, "principal_values": [-33.6, -9.5, -8.6]}, {"atom": "Si20", "isotope": "Si-29", "isotropic": 20.4, "principal_values": [13.9, 22.4, 25.0]}], "localised_orbitals": [{"eV": -0.24, "spin": "up", "filling": 1.0, "share_on_the_near_atoms": 0.78, "largest_shares": {"C8": 0.45, "O275": 0.16}}, {"eV": 2.69, "spin": "down", "filling": 0.0, "share_on_the_near_atoms": 0.75, "largest_shares": {"C8": 0.39, "O275": 0.09, "Si20": 0.06}}], "included_correction_for_periodic_images_eV": 0.1, "near_atoms_angstrom": {"C8": [-0.31, 0.37, -0.43], "Si20": [-0.65, -1.02, 0.76], "O284": [-0.11, 1.63, 0.2], "O275": [-0.84, 0.5, -1.63], "N7": [0.65, -2.15, 0.38], "Si26": [1.57, 1.67, 0.8], "C10": [2.71, 0.24, 0.16], "C3": [-2.42, -1.32, 0.27], "C35": [-0.67, -0.73, 2.62], "H184": [-2.39, -1.34, -0.82], "Si23": [2.26, -1.55, 0.84], "Si21": [-1.61, 2.42, 0.77], "O283": [1.1, -1.3, -2.66], "O233": [2.96, 0.03, -1.21], "Si219": [-0.25, 1.52, -2.84], "C41": [1.44, 1.49, 2.64], "Si192": [2.15, -0.08, -2.61], "C4": [-3.31, 1.63, 0.06], "C36": [-1.57, 2.21, 2.62], "N12": [1.89, 3.32, 0.32], "N11": [-1.12, 4.03, 0.37]}}, "change of HSE06's formation energy in a cell of twice the area, eV": -0.08}, {"charge": "0", "formation_energy_eV": {"HSE06": -0.98, "HISS": -1.29, "r²SCAN": -0.97}, "in_HSE06": {"net_spin_moment_mu_B": 0, "atoms": [{"atom": "O284", "bonds_angstrom": {"C8": 1.379, "Si20": 1.599}, "bond_angles_degrees": [132.8], "iao_charge": -0.64}, {"atom": "C8", "bonds_angstrom": {"O284": 1.379, "O275": 1.39, "Si21": 1.884, "Si26": 1.919}, "bond_angles_degrees": [87.3, 96.8, 105.4, 114.3, 124.2, 131.6], "iao_charge": -0.11, "iao_charge_in_the_clean_stack": -0.54}, {"atom": "Si20", "bonds_angstrom": {"O284": 1.599, "N7": 1.768, "C35": 1.845, "C3": 1.85}, "bond_angles_degrees": [90.2, 107.0, 107.9, 111.7, 116.2, 123.2], "iao_charge": 1.37, "iao_charge_in_the_clean_stack": 1.17}], "new_bonds_angstrom": {"C8–O284": 1.38, "Si20–O284": 1.6}, "broken_bonds_angstrom": {"C8–Si20": 2.73}, "largest_move_of_a_host_atom_angstrom": {"within 5 Å": 0.79, "beyond": 0.42}, "included_correction_for_periodic_images_eV": 0.0, "near_atoms_angstrom": {"O284": [0.0, 0.0, 0.0], "C8": [-0.23, 1.35, -0.12], "Si20": [-0.67, -1.14, 0.9], "O275": [-0.71, 1.54, -1.41], "Si26": [1.5, 1.63, 0.66], "N7": [0.64, -2.26, 0.46], "C10": [2.75, 0.19, 0.16], "C3": [-2.41, -1.34, 0.31], "H184": [-2.33, -1.33, -0.77], "Si23": [2.24, -1.58, 0.84], "Si21": [-1.63, 2.27, 0.76], "C35": [-0.71, -0.83, 2.71], "O283": [1.11, -1.24, -2.6], "O233": [3.03, -0.01, -1.22], "C41": [1.4, 1.43, 2.58], "Si219": [-0.03, 1.84, -2.84], "Si192": [2.21, -0.06, -2.6]}}, "change of HSE06's formation energy in a cell of twice the area, eV": -0.09, "higher_forms_without_the_electronic_search": {"r²SCAN": [{"eV_higher": 0.35, "net_spin_moment_mu_B": 0, "new_bonds_angstrom": {"C8–O284": 1.41, "Si21–O284": 1.6, "Si26–O284": 2.03}, "broken_bonds_angstrom": {"C8–Si21": 2.83}}, {"eV_higher": 0.47, "net_spin_moment_mu_B": 0, "new_bonds_angstrom": {"Si26–O284": 1.63, "C41–O284": 1.41}, "broken_bonds_angstrom": {"Si26–C41": 2.89}}, {"eV_higher": 2.05, "net_spin_moment_mu_B": 0, "new_bonds_angstrom": {"C41–O284": 1.4, "Si53–O284": 1.59}, "broken_bonds_angstrom": {"C41–Si53": 2.79}}]}}, {"charge": "−1", "formation_energy_eV": {"HSE06": 2.59, "HISS": 2.78, "r²SCAN": 2.1}, "in_HSE06": {"net_spin_moment_mu_B": 1, "atoms": [{"atom": "O284", "bonds_angstrom": {"C8": 1.374, "Si20": 1.631}, "bond_angles_degrees": [137.6], "iao_charge": -0.66}, {"atom": "C8", "bonds_angstrom": {"O284": 1.374, "O275": 1.403, "Si21": 1.886, "Si26": 1.919}, "bond_angles_degrees": [82.2, 101.9, 105.7, 113.8, 122.1, 131.7], "iao_charge": -0.11, "iao_charge_in_the_clean_stack": -0.54}, {"atom": "Si20", "bonds_angstrom": {"O284": 1.631, "N7": 1.793, "C35": 1.852, "C3": 1.868}, "bond_angles_degrees": [87.1, 106.0, 106.1, 110.1, 115.1, 126.9], "iao_charge": 1.22, "iao_charge_in_the_clean_stack": 1.17}], "new_bonds_angstrom": {"C8–O284": 1.37, "Si20–O284": 1.63}, "broken_bonds_angstrom": {"C8–Si20": 2.8}, "largest_move_of_a_host_atom_angstrom": {"within 5 Å": 0.55, "beyond": 0.34}, "hirshfeld_spins": {"Si20": 0.16, "Si17": 0.07, "Si48": 0.07, "Si19": 0.07}, "hyperfine_couplings_MHz": [{"atom": "Si20", "isotope": "Si-29", "isotropic": -64.6, "principal_values": [-99.2, -47.5, -47.0]}, {"atom": "C3", "isotope": "C-13", "isotropic": 40.6, "principal_values": [37.4, 38.0, 46.2]}, {"atom": "N7", "isotope": "N-14", "isotropic": 25.5, "principal_values": [24.0, 24.0, 28.4]}, {"atom": "Si17", "isotope": "Si-29", "isotropic": -22.2, "principal_values": [-27.5, -19.5, -19.4]}], "localised_orbitals": [{"eV": 3.28, "spin": "up", "filling": 1.0, "share_on_the_near_atoms": 0.37, "largest_shares": {"Si20": 0.16, "Si17": 0.06, "Si48": 0.06, "Si19": 0.05}}], "included_correction_for_periodic_images_eV": 0.08, "near_atoms_angstrom": {"O284": [0.05, 0.01, 0.21], "C8": [-0.25, 1.31, -0.11], "Si20": [-0.69, -1.24, 0.95], "O275": [-0.69, 1.29, -1.44], "Si26": [1.49, 1.61, 0.65], "N7": [0.7, -2.25, 0.43], "C3": [-2.43, -1.29, 0.29], "C10": [2.76, 0.21, 0.15], "H184": [-2.33, -1.27, -0.8], "Si23": [2.26, -1.57, 0.83], "Si21": [-1.63, 2.27, 0.75], "C35": [-0.71, -0.82, 2.76], "O283": [1.1, -1.23, -2.62], "O233": [3.02, 0.02, -1.24], "C41": [1.41, 1.44, 2.58], "Si219": [-0.06, 1.79, -2.83], "Si192": [2.2, -0.05, -2.61]}}, "higher_forms_without_the_electronic_search": {"r²SCAN": [{"eV_higher": 0.31, "net_spin_moment_mu_B": 1, "new_bonds_angstrom": {"Si21–O284": 1.64, "Si26–O284": 1.73, "Si27–O284": 1.9}, "broken_bonds_angstrom": {"C8–Si21": 3.06}}, {"eV_higher": 0.49, "net_spin_moment_mu_B": 1, "new_bonds_angstrom": {"Si20–O284": 1.6, "Si23–O284": 2.08, "Si26–O284": 1.74}, "broken_bonds_angstrom": {"C8–Si20": 3.08}}, {"eV_higher": 0.66, "net_spin_moment_mu_B": 1, "new_bonds_angstrom": {"Si21–O284": 1.73, "Si26–O284": 1.64, "Si27–O284": 1.84}, "broken_bonds_angstrom": {"C8–Si26": 2.91}}]}}, {"charge": "−2", "formation_energy_eV": {"HSE06": 5.4, "HISS": 6.02, "r²SCAN": 4.35}, "in_HSE06": {"net_spin_moment_mu_B": 0, "atoms": [{"atom": "O284", "bonds_angstrom": {"Si26": 1.742, "Si21": 1.766, "Si27": 1.779, "Si54": 1.868}, "bond_angles_degrees": [104.6, 108.4, 108.6, 108.7, 111.2, 114.8], "iao_charge": -0.89}], "new_bonds_angstrom": {"Si21–O284": 1.77, "Si26–O284": 1.74, "Si27–O284": 1.78, "Si54–O284": 1.87}, "largest_move_of_a_host_atom_angstrom": {"within 5 Å": 0.32, "beyond": 0.14}, "included_correction_for_periodic_images_eV": 0.34, "near_atoms_angstrom": {"C8": [-0.34, 0.85, -0.11], "Si20": [-0.63, -0.81, 0.8], "O275": [-0.65, 0.54, -1.5], "N7": [0.62, -2.05, 0.38], "Si26": [1.39, 1.6, 0.65], "C3": [-2.38, -1.26, 0.28], "C10": [2.76, 0.21, 0.15], "H184": [-2.34, -1.25, -0.8], "Si21": [-1.49, 2.26, 0.7], "Si23": [2.26, -1.53, 0.84], "C35": [-0.69, -0.73, 2.69], "O284": [0.14, 2.65, 1.26], "Si219": [-0.18, 1.49, -2.72], "O283": [1.12, -1.31, -2.73], "O233": [2.98, -0.07, -1.24], "C41": [1.51, 1.39, 2.67], "Si192": [2.17, -0.09, -2.62], "Si54": [0.14, 2.68, 3.13], "Si27": [0.53, 4.32, 0.79]}}, "change of HSE06's formation energy in a cell of twice the area, eV": -0.03, "higher_forms_without_the_electronic_search": {"r²SCAN": [{"eV_higher": 0.33, "net_spin_moment_mu_B": 0, "new_bonds_angstrom": {"Si20–O284": 1.76, "Si23–O284": 1.8, "Si26–O284": 1.8, "Si53–O284": 1.83}}, {"eV_higher": 0.86, "net_spin_moment_mu_B": 0, "new_bonds_angstrom": {"Si21–O275": 2.0, "Si21–O284": 1.67, "Si26–O284": 1.72, "Si27–O284": 1.79}, "broken_bonds_angstrom": {"C8–Si21": 2.85}}, {"eV_higher": 1.0, "net_spin_moment_mu_B": 0, "new_bonds_angstrom": {"Si18–O284": 1.79, "Si20–O284": 1.85, "Si21–O284": 1.8, "Si51–O284": 1.78}}, {"eV_higher": 1.22, "net_spin_moment_mu_B": 0, "new_bonds_angstrom": {"C8–O284": 1.38, "Si20–O284": 1.67}, "broken_bonds_angstrom": {"C8–Si20": 2.85}}]}}], "to_add_to_HSE06's_formation_energies_eV": {"with O from amorphous SiO₂ that is in equilibrium with the element Si": 4.29}, "agreement_of_the_functionals": {"formation_energies_of_one_sign": "5 of 5"}, "run_times": ["r²SCAN relaxation in our DFT code (283 atoms): 42 s on 16 vCPUs (AMD EPYC).", "search of the defect's forms with the learned potential PET-MAD, 2 runs (284 atoms): 438 to 598 s each on 16 vCPUs (Intel Xeon).", "r²SCAN single point with a search for lower states in our DFT code (283 atoms): 96 s on 16 vCPUs (AMD EPYC).", "r²SCAN rough single points on the proposed forms in our DFT code, 8 runs (284 atoms): 88 to 136 s each on 16 vCPUs (AMD EPYC 9755, Intel Xeon 6975P-C).", "r²SCAN relaxation in our DFT code, 25 runs (283 to 284 atoms): 12 to 31 s each on one H100.", "relaxations with a learned potential, and not DFT, 10 runs (284 atoms): 8 to 21 s each on one shared H100.", "r²SCAN single point with a search for lower states in our DFT code, 6 runs (284 atoms): 11 to 21 s each on one H100.", "HSE06 relaxation in our DFT code (283 atoms): 272 s on 16 vCPUs (AMD EPYC).", "HSE06 single point with a search for lower states in our DFT code, 10 runs (283 to 284 atoms): 32 to 39 s each on one H100.", "HSE06 relaxation in our DFT code, 10 runs (284 to 567 atoms): 14 to 95 s each on one H100.", "HISS single point with a search for lower states in our DFT code, 5 runs (284 atoms): 46 to 61 s each on one H100.", "HISS single point with a search for lower states in our DFT code (283 atoms): 56 s on one H200.", "TASK single point with a search for lower states in our DFT code, 5 runs (284 atoms): 11 to 16 s each on one H100.", "TASK single point with a search for lower states in our DFT code (283 atoms): 86 s on 16 vCPUs (AMD EPYC).", "HSE06 relaxation in our DFT code (566 atoms): 36 s on one H200."]}